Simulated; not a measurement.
{"material": "amorphous Zr₅₂Pb₄₈ oxide", "family": "optical oxide films and glasses", "design": {"base": "Zr", "second": "Pb", "second_percent": 48, "third": null, "third_percent": 0, "fourth": null, "fourth_percent": 0}, "nominal_atomic_percent": {"O": 60.32, "Pb": 19.05, "Zr": 20.63}, "method": "One cell of this glass, which learned potentials quenched from the melt and DFT then relaxed. One cell's values scatter about the glass's. Springs kept the hot anions from pairing. So fast a quench leaves more disorder than a real glass has, and the composition may really crystallise or unmix. VASP then calculated the cells in r²SCAN+rVV10 at one k-point, without spin. A cell counts as relaxed if no force is over 0.15 eV/Å. A learned potential proposes how the ions follow a strain or a field, and directions in which it slides are pinned. That can leave one cell's modulus a fifth too high. The moduli are Voigt's averages, an upper bound. Neighbours are counted within 1.32 times the cation's usual distance to its three nearest anions, and their means are over the cations. The mean bond length averages each kind of bond's median. The formation energy is from the elements' crystals and molecules, whose runs had their own cutoff and k-meshes, with no correction. The electrons' responses are plain r²SCAN's. The spectrum is of independent electrons on a finer mesh, with the empty bands raised by HSE06's shift. Tauc's line is fitted where α is 30,000 to 200,000 per cm, and no gap is given where it ends well below the cells' lowest transitions. The index is at 633 nm, from ε∞ in a finite field, with that spectrum's dispersion.", "check_against_measurements": {"summary": "Against measurements on dense films and bulk glasses of oxides and oxynitrides, this method's mean error, and its root-mean-square error in a change, were: density 1% low and 5% (45 cases); Young's modulus 18% low and 21% (29 cases); index 1% high and 3% (34 cases); dielectric constant κ 3% low and 37% (76 cases); Tauc gap 13% low and 23% (31 cases, and 1 with no value). Over amorphous materials of all sorts, they were 1% high and 2% for 50 bond lengths, and 1% high and 13% for 53 coordination numbers. No formation energy or thermal conductivity was compared.", "properties": {"density": {"bar": "met", "least_change_taken_as_resolved": "12%"}, "Young's modulus": {"bar": "missed, with an error in a change of 21% (23% among films), against a bar of 11% and 64% for predicting no change", "least_change_taken_as_resolved": "26%"}, "refractive index": {"bar": "missed, with an error in a change of 4.1% among films, against a bar of 3.5% and 19% for predicting no change", "least_change_taken_as_resolved": "7%"}, "dielectric constant κ": {"bar": "missed, with an error in a change of 37% (45% among films), against a bar of 15% and 90% for predicting no change", "least_change_taken_as_resolved": "57%"}, "Tauc gap": {"bar": "missed, with an error in a change of 23%, against a bar of 9% and 39% for predicting no change", "least_change_taken_as_resolved": "26%"}, "mean bond length": {"bar": "missed, with an error in a change of 2.7% among films, against a bar of 2% and 22% for predicting no change", "least_change_taken_as_resolved": "4%"}, "mean coordination number": {"bar": "missed, with an error in a change of 13% (15% among films), against a bar of 10% and 69% for predicting no change", "least_change_taken_as_resolved": "17%"}}}, "known_limit": "In the comparison with measurements, five of nine films with much La or Zr had a calculated κ of 1.6 to 1.8 times the measured one, though two of LaLuO₃ had a third too little. So a rise in κ that comes from adding either may not be real.", "atoms_in_the_cell": {"O": 61, "Pb": 19, "Zr": 21}, "density_g_per_cm3": 6.196, "youngs_modulus_gpa": 49.775, "mean_coordination": 5.25, "mean_bond_length_angstrom": 2.216, "formation_energy_ev_per_atom": -2.687, "bulk_modulus_gpa": 37.816, "shear_modulus_gpa": 19.434, "failures": [], "structure_from_the_learned_potential": {"cubic_cell_side_angstrom": 12.32, "positions_angstrom": {"O": [[0.246, 7.585, 8.453], [1.175, 6.391, 2.383], [3.973, 7.213, 2.796], [5.028, 1.546, 8.557], [2.649, 1.022, 3.93], [1.58, 4.412, 0.181], [8.232, 6.284, 4.439], [11.0, 7.52, 4.127], [4.557, 4.703, 3.845], [0.193, 2.283, 1.606], [3.148, 2.338, 1.744], [1.122, 4.59, 9.35], [11.71, 2.987, 7.239], [8.107, 10.723, 0.165], [0.434, 12.02, 0.6], [9.715, 4.292, 5.538], [1.824, 3.839, 3.66], [8.353, 0.816, 1.766], [9.766, 12.097, 3.811], [10.605, 5.593, 10.202], [3.293, 11.676, 9.443], [5.751, 8.681, 8.221], [6.142, 11.212, 1.634], [10.262, 11.326, 1.501], [4.719, 0.483, 11.617], [0.046, 0.384, 3.362], [2.967, 11.557, 1.89], [1.963, 1.672, 11.45], [11.167, 9.268, 10.582], [9.758, 10.062, 5.508], [2.878, 8.646, 9.694], [7.261, 11.902, 4.035], [9.416, 6.18, 2.054], [10.812, 8.533, 1.175], [10.009, 0.528, 6.882], [7.239, 11.02, 6.799], [10.755, 11.841, 11.157], [7.456, 3.788, 3.125], [8.197, 1.724, 5.447], [8.484, 9.127, 3.038], [11.732, 3.139, 10.714], [12.283, 0.872, 9.541], [8.992, 3.15, 8.41], [3.449, 2.772, 5.716], [9.764, 2.592, 3.244], [7.646, 8.212, 6.278], [11.381, 4.893, 3.3], [1.153, 6.837, 10.831], [0.96, 9.402, 12.112], [3.827, 10.236, 7.296], [6.281, 11.052, 9.618], [4.867, 9.872, 11.416], [4.244, 5.076, 0.81], [5.554, 1.691, 3.428], [10.43, 1.649, 0.303], [7.563, 0.67, 11.009], [9.922, 6.912, 6.605], [0.767, 10.468, 8.853], [2.35, 2.125, 8.411], [4.088, 3.23, 10.601], [11.649, 5.41, 0.713]], "Pb": [[5.562, 9.44, 6.038], [7.888, 5.876, 6.571], [2.192, 6.46, 8.672], [8.541, 7.968, 1.051], [10.393, 7.436, 8.931], [11.05, 11.359, 8.863], [1.292, 2.111, 5.356], [2.879, 7.069, 0.836], [7.757, 9.536, 8.424], [2.756, 10.981, 12.044], [5.743, 5.825, 2.378], [11.415, 10.597, 3.754], [4.756, 11.682, 3.345], [2.163, 11.625, 7.52], [4.162, 3.402, 7.713], [11.581, 5.745, 5.714], [7.046, 0.694, 8.675], [2.776, 6.123, 4.248], [9.42, 3.72, 10.533]], "Zr": [[4.454, 9.871, 9.265], [3.894, 2.805, 3.719], [0.604, 4.228, 2.069], [3.328, 3.477, 0.056], [6.116, 11.377, 11.784], [0.493, 2.749, 8.862], [9.751, 2.56, 6.738], [9.146, 8.203, 4.906], [11.397, 6.846, 2.213], [11.477, 10.204, 0.068], [3.642, 1.289, 10.09], [12.238, 1.21, 11.587], [9.216, 4.69, 3.497], [0.866, 8.831, 10.073], [0.088, 5.194, 11.138], [10.703, 1.124, 2.331], [8.113, 11.084, 2.373], [8.71, 11.884, 5.647], [9.068, 0.196, 12.129], [1.722, 0.767, 2.142], [7.617, 1.822, 3.496]]}}, "structure_relaxed_by_dft": {"cubic_cell_side_angstrom": 12.232, "positions_angstrom": {"O": [[0.239, 7.503, 8.385], [1.189, 6.374, 2.353], [3.963, 7.258, 2.726], [5.039, 1.537, 8.468], [2.662, 1.016, 3.92], [1.627, 4.425, 0.189], [8.158, 6.239, 4.411], [10.966, 7.512, 4.091], [4.535, 4.747, 3.813], [0.184, 2.267, 1.592], [3.081, 2.372, 1.735], [1.165, 4.554, 9.321], [11.624, 3.06, 7.169], [8.025, 10.636, 0.161], [0.393, 11.957, 0.624], [9.62, 4.249, 5.501], [1.808, 3.842, 3.701], [8.262, 0.813, 1.749], [9.675, 11.97, 3.78], [10.508, 5.555, 10.154], [3.282, 11.598, 9.289], [5.705, 8.55, 8.195], [6.069, 11.116, 1.649], [10.162, 11.268, 1.475], [4.628, 0.521, 11.556], [0.048, 0.394, 3.395], [2.94, 11.47, 1.856], [1.927, 1.701, 11.292], [11.071, 9.21, 10.502], [9.722, 9.977, 5.513], [2.858, 8.551, 9.642], [7.194, 11.817, 4.022], [9.354, 6.133, 2.032], [10.715, 8.478, 1.153], [9.994, 0.521, 6.791], [7.147, 10.89, 6.736], [10.66, 11.777, 11.059], [7.378, 3.765, 3.064], [8.097, 1.702, 5.446], [8.422, 9.042, 3.037], [11.629, 3.119, 10.627], [12.186, 0.862, 9.428], [8.924, 3.08, 8.406], [3.497, 2.77, 5.688], [9.681, 2.549, 3.252], [7.642, 8.125, 6.309], [11.319, 4.864, 3.307], [1.137, 6.8, 10.772], [0.958, 9.33, 12.047], [3.772, 10.049, 7.206], [6.209, 10.95, 9.585], [4.748, 9.814, 11.377], [4.31, 5.031, 0.777], [5.485, 1.664, 3.371], [10.327, 1.67, 0.293], [7.445, 0.699, 10.957], [9.904, 6.812, 6.539], [0.758, 10.368, 8.736], [2.354, 2.136, 8.296], [4.083, 3.242, 10.45], [11.564, 5.33, 0.733]], "Pb": [[5.524, 9.261, 5.97], [7.828, 5.801, 6.562], [2.214, 6.419, 8.573], [8.445, 7.895, 1.011], [10.299, 7.366, 8.841], [10.937, 11.263, 8.748], [1.327, 2.074, 5.389], [2.885, 7.058, 0.746], [7.713, 9.426, 8.39], [2.693, 10.958, 11.915], [5.757, 5.865, 2.363], [11.372, 10.489, 3.822], [4.689, 11.59, 3.386], [2.144, 11.49, 7.381], [4.214, 3.441, 7.68], [11.574, 5.588, 5.684], [7.037, 0.664, 8.62], [2.77, 6.21, 4.209], [9.302, 3.693, 10.53]], "Zr": [[4.42, 9.777, 9.193], [3.875, 2.847, 3.7], [0.641, 4.195, 2.066], [3.363, 3.468, 0.026], [6.02, 11.309, 11.738], [0.498, 2.739, 8.783], [9.667, 2.538, 6.703], [9.122, 8.103, 4.893], [11.334, 6.814, 2.198], [11.379, 10.139, 0.074], [3.61, 1.29, 9.962], [12.125, 1.21, 11.481], [9.146, 4.643, 3.463], [0.844, 8.753, 9.998], [0.084, 5.156, 11.067], [10.631, 1.1, 2.318], [8.05, 10.975, 2.359], [8.623, 11.782, 5.619], [8.975, 0.204, 12.042], [1.711, 0.769, 2.155], [7.531, 1.797, 3.47]]}}, "run_times": ["melt and quench on the learned potential PET-MAD-S 1.6 (with VASP's single points, to correct its pressure), 6 runs (98 to 101 atoms): 6,055 to 10,323 s each on 4 vCPUs (AMD EPYC).", "r²SCAN+rVV10 relaxation in VASP, 6 runs (98 to 101 atoms): 466 to 2,750 s each on 16 vCPUs (AMD EPYC, Intel Xeon).", "r²SCAN response to a field in VASP, 4 runs (98 to 101 atoms): 2,060 to 5,992 s each on 16 vCPUs (AMD EPYC, Intel Xeon).", "r²SCAN response to a field in VASP (again, by damped steps, as the Born charges had missed their sum rule), 3 runs (98 to 101 atoms): 5,328 to 7,805 s each on 16 vCPUs (AMD EPYC).", "r²SCAN+rVV10 force constants in VASP, 3 runs (98 to 101 atoms): 694 to 845 s each on 16 vCPUs (AMD EPYC, Intel Xeon).", "r²SCAN+rVV10 elastic constants in VASP, 6 runs (98 to 101 atoms): 989 to 2,576 s each on 16 vCPUs (AMD EPYC, Intel Xeon).", "HSE06 levels in VASP, 4 runs (98 to 101 atoms): 377 to 526 s each on 16 vCPUs (AMD EPYC, Intel Xeon).", "r²SCAN optical spectrum in VASP, 4 runs (98 to 101 atoms): 713 to 1,799 s each on 16 vCPUs (AMD EPYC, Intel Xeon).", "r²SCAN response to a field in VASP (again, by damped steps, as the Born charges had missed their sum rule), with no result: 3,591 s on 16 vCPUs (Intel Xeon)."]}